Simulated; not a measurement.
{"formula": "Y2Co3CuGe4", "space_group": "P-4m2", "property": "orbital make-up of the electronic states", "method": {"name": "r²SCAN, with Löwdin's projections of the states", "program": "our DFT code", "known_error": "In our tests on 61 crystals, our DFT code and VASP agreed within 0.05 eV on a centre and 1 point on a share nine times in ten, but another choice of orbitals often changes a share by 10 to 60% of itself, and typically moves a centre by 0.1 eV, or by 0.3 for an early metal's d and 0.7 for a metal's p."}, "notes": ["Our DFT code projects the states on free atoms' orbitals, made orthogonal by Löwdin's method, and our own script averages over energy, so counts and shares are approximate.", "A shell's centre is the mean energy of the middle 80% of its filled states, over all its element's atoms, and its marks are the means around their 10% and 90% points. Its count includes its share of the bonds, so a formally empty shell has one too.", "Energies are from the Fermi level, and states are counted down to −12 eV, or −17 for Y 4d, Ge 4s and Ge 4p. A shell may have gaps between its marks, so its centre is a mean and needn't be a level. Weight in a distant band can pull a mark far out, and the centre too.", "Densities of states are of both spins, and are converged to about 5%, except beside narrow peaks and in dips. Those at the Fermi level are averaged over about 0.1 eV, so beside a steep edge they take in its tail.", "The rest of the states lies in shells that aren't named, such as most elements' outer s, or in no orbital, as between the atoms. Most metals' empty p shells aren't projected on, so their neighbours' counts and shares take in part of that weight.", "The d shell of Y is wide enough to take in part of the neighbours' states, so its weight in the filled states and at the Fermi level can be too high.", "The remaining notes are on the crystal's structure and ground state.", "r²SCAN puts the magnetic metals Cr, Fe and Co too low in energy beside many of their compounds, so one that has been made can seem unstable, most of all where that element is among its competing phases.", "r²SCAN can give a metal moments that are too large, or that the real one lacks, and can choose the wrong order."], "structure": {"cell": {"a": 4.058, "c": 9.685}, "sites": [["Y", "2g", 0, 0.5, 0.2543], ["Co", "1a", 0, 0, 0], ["Co", "2g", 0, 0.5, 0.6212], ["Cu", "1b", 0.5, 0.5, 0], ["Ge", "1c", 0.5, 0.5, 0.5], ["Ge", "1d", 0, 0, 0.5], ["Ge", "2g", 0, 0.5, 0.8587]], "relaxed_in": "r²SCAN", "starting_structure": "a calculated one from the Alexandria database"}, "values": {"filled_shells": {"Y 4d": {"electrons_per_atom": 2.2, "centre_eV": -2.73, "lower_mark_eV": -8.2, "upper_mark_eV": -0.3}, "Co 3d": {"electrons_per_atom": 8.0, "centre_eV": -1.72, "lower_mark_eV": -3.6, "upper_mark_eV": -0.5}, "Cu 3d": {"electrons_per_atom": 9.7, "centre_eV": -3.52, "lower_mark_eV": -4.4, "upper_mark_eV": -2.3}, "Ge 4s": {"electrons_per_atom": 1.4, "centre_eV": -9.11, "lower_mark_eV": -11.1, "upper_mark_eV": -4.6}, "Ge 4p": {"electrons_per_atom": 3.1, "centre_eV": -3.42, "lower_mark_eV": -6.3, "upper_mark_eV": -0.9}}, "states_at_the_fermi_level_per_eV_per_atom": 0.52, "mean_states_per_eV_per_atom_in_ranges_from_the_fermi_level": {"−1.5 to 0 eV": 1.13, "−0.3 to 0 eV": 0.73, "0 to 0.3 eV": 0.5, "0 to 1.5 eV": 0.42}, "shares_at_the_fermi_level_percent": {"Co 3d": 52, "Ge 4p": 20, "Y 4d": 19, "Cu 3d": 2, "Ge 4s": 1, "the rest": 6}, "states_at_the_fermi_level_per_eV_per_atom_of_its_element": {"Y 4d": 0.49, "Co 3d": 0.9, "Cu 3d": 0.087, "Ge 4s": 0.018, "Ge 4p": 0.26}}, "ground_state": {"method": "r²SCAN", "program": "our DFT code", "energy_above_hull_meV_per_atom": 59, "magnetic_order": "antiferromagnetic"}, "notes_on_the_results": {"notes": ["Within 1.5 eV of the Fermi level the density of states, per eV and atom and averaged over about 0.1 eV, is highest (2.09) at −1.20 eV. It stays above half of that from −1.48 to −0.78 eV. Within 1.5 eV of the Fermi level it is lowest (0.31) at +0.60 eV."]}, "run_times": {"this_property": ["Our DFT code, r²SCAN single point with density of states (20 atoms, 144 k-points, 1,008-point k-mesh for the density of states, spin-polarised): 3.8 min on 16 vCPUs (AMD EPYC)."]}}